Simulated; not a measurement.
{"formula": "GaCl3", "space_group": "C2/m", "property": "relaxed structure and ground state", "method": {"name": "HSEsol", "program": "dft", "in_general": "The crystal is relaxed with density functional theory in a plane-wave PAW code, using HSEsol, a hybrid of PBEsol with a quarter of exact exchange at short range, with spin. DFT starts from a learned potential's guess (PET-MAD or PET-OMat) where that lies near the starting structure, and from the starting structure too where the guess goes far. A few collinear magnetic orders are tried wherever a moment survives, and the relaxation keeps the starting symmetry unless such an order lowers it. All this is at 0 K, for perfectly ordered crystals, without zero-point energy, spin–orbit coupling, a Hubbard U or long-range dispersion forces. Here r²SCAN relaxes each crystal first and searches its magnetic orders. HSEsol then relaxes it again on a coarser k-mesh, and its energy is corrected to the usual mesh by the change that r²SCAN shows between the two. In HSE06, where we tested it, that leaves an error of about 2 meV per atom in an insulator, and up to 20 in a metal. Where both functionals give a crystal no moments and a gap of over 0.15 eV, and r²SCAN shows that the coarser mesh displaces its structure, that is corrected in the same way.", "caveats": ["HSEsol keeps HSE06's screening length, which HSE06's authors chose partly by its agreement with 13 solids' measured band gaps, and this crystal may have been among them."]}, "structure": {"cell": {"a": 12.592, "b": 6.976, "c": 7.32, "beta": 127.71}, "sites": [["Ga", "4i", 0.1566, 0, 0.2251], ["Cl", "4g", 0, 0.2324, 0], ["Cl", "4i", 0.1996, 0, 0.5532], ["Cl", "4i", 0.3081, 0, 0.1858]], "relaxed_in": "HSEsol", "starting_structure": "a measured one from the Crystallography Open Database", "before_relaxation": {"space_group": "C2/m", "cell": {"a": 11.948, "b": 6.855, "c": 7.05, "beta": 125.69}, "sites": [["Ga", "4i", 0.1587, 0, 0.23], ["Cl", "4g", 0, 0.2369, 0], ["Cl", "4i", 0.1924, 0, 0.5591], ["Cl", "4i", 0.3213, 0, 0.1953]]}}, "values": {"volume_Å3_per_atom": 31.79, "density_g_per_cm3": 2.3, "formation_energy_eV_per_atom": -1.24, "band_gap_eV": 5.74, "least_direct_gap_eV": 5.75, "magnetic_order": "none"}, "measured": ["Measured at an unlisted temperature: a = 11.948 Å, b = 6.855 Å, c = 7.050 Å and β = 125.69° (Zeitschrift für Kristallographie 219, 88, 2004; COD 8103997). The relaxed volume is 8.5% larger. In the measured cell, the relaxed fractional coordinates put every atom within 0.14 Å of its measured place."], "notes_on_the_results": {"notes": ["Relaxed GaCl₃: space group C2/m, 8 atoms in the primitive cell, 31.79 Å³ per atom, 2.30 g/cm³", "Neighbours: Ga has 4 Cl (1 at 2.10, 1 at 2.11 and 2 at 2.29 Å) [GaCl₄ tetrahedron, angles 90 to 122°]. Cl1 has 2 Ga at 2.29 Å (90° apart). Cl2 has 1 Ga at 2.11 Å. Cl3 has 1 Ga at 2.10 Å. The shortest Ga–Ga distance is 3.24 Å.", "The strongest bonds, judged by their lengths, form separate Ga₂Cl₆ groups, and the shortest contact between those is Cl–Cl at 3.65 Å.", "Formation energy: −1.240 eV per atom, from α-Ga (space group Cmce) and Cl₂ molecules.", "Magnetism: no moments.", "r²SCAN had relaxed the crystal to 31.04 Å³ per atom.", "Band gap (HSEsol): 5.74 eV, indirect, from a point near k = (0.03, 0, −0.25) to Γ. At their nearest, the two edges' k-points lie 0.26 Å⁻¹ apart. The least direct gap is 5.75 eV, at Γ. On this structure r²SCAN's gap is 4.96 eV, and its least direct gap is 4.99 eV. Here k is in the reciprocal axes of the conventional cell."]}, "run_times": {"this_calculation": ["r²SCAN single point, 3 runs (8 atoms): from 3 s (16 k-points) to 7 s (144 k-points) on 4 vCPUs (AMD EPYC), summing to 15 s.", "r²SCAN relaxation (8 atoms, 48 k-points, 7 steps): 8 s on 4 vCPUs (AMD EPYC).", "r²SCAN relaxation (8 atoms, 162 k-points, 2 steps): 11 s on 16 vCPUs (Intel Xeon).", "HSEsol relaxation (8 atoms, 16 k-points, 7 steps): 99 s on 16 vCPUs (AMD EPYC).", "r²SCAN single point with band energies, 2 runs (8 atoms, 48 k-points): 5 s (bands at 24 k-points) and 9 s (bands at 78 k-points) on 4 vCPUs (AMD EPYC).", "HSEsol single point with band energies (8 atoms, 3×3×3 k-mesh, bands at 2 k-points): 18 s on 16 vCPUs (AMD EPYC).", "Together these used 37 vCPU-minutes."]}}